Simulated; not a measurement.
{"property": "capture of carriers at a defect's level", "host": "monoclinic HfO₂", "formula": "HfO2", "space_group": "P2_1/c", "defect": "Lu on a site of Hf next to Y on a site of Hf", "symbol": "Lu_Hf–Y_Hf", "level": "(-1/-2)", "method": "Every value is calculated by DFT, and not measured, in our plane-wave PAW DFT code. Each is under its method's name: the screened hybrid HSE06; DD-r²SCAN, which is r²SCAN with a share of 1/ε∞ = 0.22 of unscreened exact exchange; the middle-range hybrid HISS; or plain r²SCAN, whose gap is too narrow. The cell has 144 sites, on r²SCAN's lattice, with one mean-value k-point and smooth cutoffs centred on 510 eV (HSE06 and HISS) and 540 eV (DD-r²SCAN and r²SCAN). Each charge's start came from a search of many sites, shapes and spins in r²SCAN and HSE06, on an earlier build. HSE06 relaxed those starts. To find two states that a downhill path joins, one charge's structure is then given the other charge and relaxed. Each method relaxed both states at those spins, and followed each along the line through the minima, with closed shells kept unpolarised. Lower electronic states were searched for at both minima's structures, and not at the other points. The points take a looser SCF tolerance than the default, which moved a test's energy by under 0.2 meV. Where the carrier leaves its orbital on the defect, the difference of the two curves is extended as a straight line. Levels have Kumagai and Oba's correction (Phys. Rev. B 89, 195205), and count from that method's own band edges. The ions beyond the cell are added, as a second vibration that a point charge displaces, to the relaxation energies, Huang–Rhys factors, light, barriers and cross-sections. Cross-sections follow Alkauskas, Yan and Van de Walle (Phys. Rev. B 90, 075202), on each method's anharmonic curves. All take HSE06's electron–phonon coupling with the bands within 26 meV of the edge, uncorrected for the cell's charge, and a point charge's Sommerfeld factor at HSE06's harmonic mean mass. That analysis is by our own code. There is no spin–orbit coupling, dispersion term, vibrational entropy or narrowing of the gap by vibrations.", "lab_check": {"result": "This kind missed most of the marks that were set before it was compared with measurements. Only its levels passed. The figures are HSE06's, mostly for Si, Ge and GaN, and no gate oxide or silicon nitride was checked.", "levels": "Passed in HSE06 and DD-r²SCAN, and missed in the other two. 55 of 57 were found, and missed by 0.13 eV on average (10% of the gap), and by up to 0.67. DD-r²SCAN's missed by 0.13, HISS's by 0.18 and r²SCAN's by 0.28. Differences within a host missed by 0.14 eV, which is 90% of their mean size, though those over 0.2 eV had the right sign in 93% of pairs. The only three in oxides (Ga₂O₃ and ZnO) were all about 0.4 eV too shallow (34 to 71% of their depth). HSE06's gaps of GaN and AlN are 8% too narrow, and the other hybrids' 5 to 16% too wide. Oxides' gaps may be further off.", "relaxation_energies": "Missed. 20 were too large by 0.17 eV on average (53% of the measured mean), as an offset and not a factor, and the other hybrids' were larger still. In GaN about 0.07 eV of that comes from how the measured ones are defined. Changes within a host were good to 28%, and those over 0.1 eV had the right sign in 96% of pairs. Ten phonon energies were 37% too low, largely as they leave out the ions beyond the cell.", "light": "Missed. All 16 energies were too low, by 0.45 eV on average (17%; DD-r²SCAN's missed by 12% and HISS's by 11%) and by up to 1.3 in ZnO, though changes over 0.2 eV within a host all had the right sign. Ten widths in GaN were within 11% on average, but their order was unreliable.", "cross_sections": "Missed badly. 30 of 44 got a value. The 16 that release under three times their relaxation energy were off by a median factor of 10, and by up to 10⁵. The other 14 were off by a median factor of about 6,000, and by up to 10¹⁰ or more, nearly all too low, as were all 7 at attractive centres.", "barriers": "Missed. The cross-sections' own had a value for only 11, which missed by 0.02 eV on average, or as much as their size. Of the 16 classical barriers on the curves, 8 were under 0.1 eV, and the rest were 0.12 to 2.3 eV. So a high barrier or a small cross-section here doesn't show that the real capture is slow."}, "known_error": "A random sample, of 69 levels of 25 defects, was repeated in HSE06 in a cell about twice as large, at one k-point. In gaps over 2 eV the levels moved by 0.3% of the gap on average, the relaxation energies by 1.5% of their mean and the barriers by 5% of theirs. In narrower gaps those were 1.3%, 7% and 27%, the last mostly in a few cases. Cross-sections typically moved under twofold, but at worst by over 10⁵ (in Ge). By the later, fuller set of those repeats, about one in nine distances between the minima, and one in seven Huang–Rhys factors, moved by 10% or more. Searching 26 crossings in all coordinates changed their barriers by about 20% of their mean, and lowered 5 by over 0.1 eV. In a small cell, VASP's HSE06 repeated 172 sums of the two relaxation energies to 0.3% of their mean in the wider gaps, and to 0.5% in the narrower. In one more it ended in another electronic state, and was 55% higher. A barrier that rests on an extended curve is rough. Searching 61 defects again, with three times the random moves, found a lower state at 7 of their 183 stable charges (4%).", "definitions": "Q is the mass-weighted distance along the straight line from the higher charge's minimum (x = 0) to the lower's (x = 1). A charge's relaxation energy is its energy at the other's structure above its own minimum. Its phonon energy is from the cell's curvature along Q about that minimum, and its Huang–Rhys factor counts the phonons in its relaxation. A barrier on the curves is the least classical energy at which the two states meet, with the carrier at its band's edge. Tunnelling or a crossing off the line can make a real activation energy far lower, and a repulsive centre's field adds to it. Marcus's is (released − λ)²/4λ, for the mean relaxation energy λ, where the two are within twofold. A capture is inverted if it releases more than the final charge's relaxation energy. Light's energies are vertical ones, between the level and that band's edge. They're given where they lie in the gap and both charges keep the carrier on the defect, and don't show that it glows. A width is at half height, for a Gaussian. It takes one vibration along the line for all those in the cell, and so is narrower than they would give wherever soft and stiff ones both take part. A cross-section is for direct capture by many phonons alone, into one final structure, and is the coefficient over √(3kT/m), with the density-of-states mass. It leaves out capture through excited or hydrogen-like states, other vibrations, Auger capture and light, so a real one can be far larger. The carrier is taken to be in its band, though many oxides trap holes by themselves. A host's atom between the sites, with an empty site beside it, has sometimes just swung aside by about 1 Å, with its bonds whole. A small v is a vacancy.", "notes_with_values_in_HSE06_unless_they_name_another_method": ["In this host HSE06 traps a hole with no defect, about 0.11 eV from its band's edge. So a defect binds one only by as much as its level is deeper than that.", "Some of these results are doubtful; see the notes after them."], "band_gap_eV": {"HSE06": 5.72, "DD-r²SCAN": 6.58, "HISS": 6.58, "r²SCAN": 4.59}, "level_above_valence_band_eV": {"HSE06": 0.76, "DD-r²SCAN": 1.25, "HISS": 1.3, "r²SCAN": 0.25}, "distance_between_the_minima_u½Å": {"HSE06": 3.33, "DD-r²SCAN": 3.51, "HISS": 3.65, "r²SCAN": 0.69}, "longest_move_of_an_atom_Å": {"HSE06": 0.16, "DD-r²SCAN": 0.17, "HISS": 0.18, "r²SCAN": 0.02}, "part_of_each_relaxation_energy_from_ions_beyond_the_cell_eV": 0.28, "states": [{"charge": -1, "net_spin_μB": 1, "structure_in_HSE06": "One Lu lies on a 7-fold site of Hf, with 7 O at 2.14 to 2.37 Å. One Y lies on a 7-fold site of Hf, with 7 O at 2.16 to 2.35 Å. Those two atoms are 3.45 Å apart.", "relaxation_is_a_rough_one_from_an_extended_curve_in": "HSE06, DD-r²SCAN, HISS and r²SCAN", "relaxation_energy_eV": {"HSE06": 1.05, "DD-r²SCAN": 1.11, "HISS": 1.35, "r²SCAN": 0.32}, "phonon_energy_meV": {"HSE06": 25, "DD-r²SCAN": 26, "HISS": 26, "r²SCAN": 25}, "Huang_Rhys_factor": {"HSE06": 34.0, "DD-r²SCAN": 36.0, "HISS": 44.0, "r²SCAN": 4.9}}, {"charge": -2, "net_spin_μB": 0, "structure_in_HSE06": "One Lu lies on a 7-fold site of Hf, with 7 O at 2.14 to 2.32 Å. One Y lies on a 7-fold site of Hf, with 7 O at 2.17 to 2.35 Å. Those two atoms are 3.43 Å apart.", "relaxation_energy_eV": {"HSE06": 1.29, "DD-r²SCAN": 1.38, "HISS": 1.47, "r²SCAN": 0.34}, "phonon_energy_meV": {"HSE06": 28, "DD-r²SCAN": 28, "HISS": 28, "r²SCAN": 30}, "Huang_Rhys_factor": {"HSE06": 39.0, "DD-r²SCAN": 42.0, "HISS": 45.0, "r²SCAN": 5.1}}], "electron_capture": {"reaction": "Lu_Hf–Y_Hf(-1) + e⁻ → Lu_Hf–Y_Hf(-2)", "centre": "repulsive", "energy_released_eV": {"HSE06": 4.96, "DD-r²SCAN": 5.33, "HISS": 5.28, "r²SCAN": 4.33}, "barrier_rests_on_an_extended_curve_in": "r²SCAN", "barrier_on_the_curves_eV": {"HSE06": "over 2.5", "DD-r²SCAN": "over 2.5", "HISS": "over 2.5", "r²SCAN": "over 2.5"}, "Marcus's_barrier_eV": {"HSE06": "over 2.5", "DD-r²SCAN": "over 2.5", "HISS": "over 2.5", "r²SCAN": "over 2.5"}, "emitted_light_eV": {"HSE06": 3.67, "DD-r²SCAN": 3.95, "HISS": 3.8, "r²SCAN": 4.0}, "its_width_at_0_K_eV": {"HSE06": 0.54, "DD-r²SCAN": 0.54, "HISS": 0.55, "r²SCAN": 0.38}, "doubts_on_the_cross_section": "In HSE06 the capture releases over three times its relaxation energy, where one vibration gives far too little, and other routes usually take over.", "direct_multiphonon_cross_section_at_300_K_cm²": {"HSE06": "under 1e-24", "DD-r²SCAN": "under 1e-24", "HISS": "under 1e-24", "r²SCAN": "under 1e-24"}, "in_HSE06": {"coupling_eV_per_u½Å": 0.012, "coupling_taken_at": "Lu_Hf–Y_Hf(-1)", "Sommerfeld_factor_at_300_K": 0.009}}, "hole_capture": {"reaction": "Lu_Hf–Y_Hf(-2) + h⁺ → Lu_Hf–Y_Hf(-1)", "centre": "attractive", "energy_released_eV": {"HSE06": 0.76, "DD-r²SCAN": 1.25, "HISS": 1.3, "r²SCAN": 0.25}, "barrier_rests_on_an_extended_curve_in": "HSE06, DD-r²SCAN, HISS and r²SCAN", "barrier_on_the_curves_eV": {"HSE06": 0.02, "DD-r²SCAN": 0.01, "HISS": 0.0, "r²SCAN": 0.0}, "Marcus's_barrier_eV": {"HSE06": 0.04, "DD-r²SCAN": 0.0, "HISS": 0.0, "r²SCAN": 0.0}, "absorbed_light_that_frees_the_carrier_eV": {"HSE06": 2.05, "DD-r²SCAN": 2.63, "HISS": 2.77, "r²SCAN": 0.59}, "doubts_on_the_cross_section": "A value over 1.4e-14 cm² passes what s-wave scattering allows at 300 K, so it only shows that the capture is very fast.", "direct_multiphonon_cross_section_at_300_K_cm²": {"HSE06": 1.9e-12, "DD-r²SCAN": 4.5e-12, "HISS": 4.5e-12, "r²SCAN": 3.1e-13}, "its_range_among_the_hybrids_in_decades": 0.4, "in_HSE06": {"coupling_eV_per_u½Å": 0.058, "coupling_taken_at": "Lu_Hf–Y_Hf(-1)", "Sommerfeld_factor_at_300_K": 30.0, "coefficient_at_300_K_cm³_per_s": 1.3e-05, "cross_section_cm²": {"150 K": 3.7e-12, "450 K": 1.3e-12}, "its_activation_energy_near_300_K_eV": -0.03}}, "agreement_between_methods": {"the_level_lies": {"in the gap's lower half": "HSE06, DD-r²SCAN, HISS and r²SCAN"}, "the_lower_barrier_on_the_curves_is": {"the hole's": "HSE06, DD-r²SCAN, HISS and r²SCAN"}, "the_electron's_capture_is": {"inverted": "HSE06, DD-r²SCAN, HISS and r²SCAN"}, "the_hole's_capture_is": {"not inverted": "HSE06, HISS and r²SCAN", "inverted": "DD-r²SCAN"}, "range_of_λ_among_the_hybrids_as_percent_of_its_mean": 19}, "atoms_in_HSE06": {"orbital_that_takes_the_carrier": "By Löwdin's projections at x = 0.5 and one k-point, which can make like atoms differ, it has 56% on O12 (mostly p), 8% on O15 (mostly p) and 7% on O13 (mostly p), and 6% on the half of the atoms that is furthest from the defect.", "bonds_and_near_distances_that_change_most_Å_from_-1_to_-2": ["Hf2–O12 2.162 → 2.022", "O14–Hf2 2.136 → 2.266", "Hf1–O12 2.133 → 2.004", "O12–Lu1 2.367 → 2.258", "Hf1–O16 2.106 → 2.211", "Hf1–O17 2.154 → 2.242"], "columns": "atom | place at x = 0, in Å from the defect's middle | move to x = 1, in Å | moments at x = 0 and 1, in μB | Bader charges likewise", "nearest_atoms": ["Lu1 | 1.11 -1.30 0.18 | -0.01 0.03 0.05 | 0.01 0.00 | 2.24 2.23", "Y1 | -1.11 1.30 -0.18 | 0.00 0.01 -0.01 | 0.00 0.00 | 2.26 2.25", "O1 | 2.28 0.36 -0.48 | 0.00 0.01 -0.03 | 0.02 0.00 | -1.36 -1.36", "O2 | 2.92 -2.37 0.58 | -0.01 0.02 -0.04 | 0.01 0.00 | -1.37 -1.37", "O3 | -2.97 0.25 -0.52 | -0.01 0.00 0.00 | 0.00 0.00 | -1.37 -1.37", "O4 | -2.33 2.96 0.55 | 0.01 -0.01 0.01 | 0.00 0.00 | -1.36 -1.37", "O5 | 0.39 -2.81 -1.24 | 0.00 0.01 0.01 | 0.00 0.00 | -1.41 -1.41", "O6 | -0.39 -0.17 1.40 | -0.09 0.01 -0.04 | 0.03 0.00 | -1.41 -1.42", "O7 | -0.01 -0.24 -1.49 | 0.00 0.01 -0.01 | 0.00 0.00 | -1.41 -1.41", "O8 | -1.92 2.04 -2.18 | 0.00 -0.01 -0.01 | 0.00 0.00 | -1.36 -1.36", "O9 | 0.51 2.54 -1.24 | 0.00 0.00 -0.01 | 0.00 0.00 | -1.42 -1.42", "O10 | -0.04 -2.85 1.45 | -0.02 -0.01 0.01 | 0.00 0.00 | -1.41 -1.41", "O11 | 0.04 2.47 1.50 | 0.03 -0.02 -0.01 | 0.00 0.00 | -1.41 -1.42", "O12 | 1.98 -0.48 2.22 | -0.07 -0.06 -0.01 | 0.75 0.00 | -0.86 -1.36", "Hf1 | 3.70 -1.74 2.42 | -0.14 0.07 -0.01 | 0.01 0.00 | 2.75 2.75", "Hf2 | 0.56 1.00 2.90 | 0.09 -0.09 -0.05 | 0.00 0.00 | 2.76 2.75", "O13 | 2.34 -3.08 3.14 | 0.03 -0.09 -0.01 | 0.05 0.00 | -1.35 -1.37", "O14 | -0.45 2.47 4.07 | 0.00 0.00 -0.01 | 0.00 0.00 | -1.41 -1.41", "O15 | 2.39 1.94 3.08 | -0.01 0.09 0.07 | 0.07 0.00 | -1.33 -1.37", "O16 | 5.22 -2.81 1.44 | -0.03 0.02 0.00 | 0.00 0.00 | -1.40 -1.41", "O17 | 4.71 -2.73 4.04 | -0.03 0.02 0.00 | 0.00 0.00 | -1.41 -1.42"]}, "curves_in_HSE06": {"columns": "x | Q in u½Å | the cell's energy in eV above its own minimum, of Lu_Hf–Y_Hf(-1) | of Lu_Hf–Y_Hf(-2). Brackets mark a point that the curve leaves out, as one charge's electrons are changing their state there or before it, and a dash one that wasn't obtained.", "points": ["-1.68 | -5.61 | 2.606 | 6.778", "-1.25 | -4.15 | 1.406 | 4.810", "-0.83 | -2.76 | 0.608 | 3.228", "-0.42 | -1.41 | 0.156 | 1.992", "0.00 | 0.00 | 0.000 | 1.002", "0.25 | 0.83 | 0.050 | 0.571", "0.50 | 1.67 | 0.185 | 0.258", "0.75 | 2.50 | (0.347) | 0.065", "1.00 | 3.33 | (0.426) | 0.000", "1.37 | 4.55 | (0.591) | 0.147", "1.74 | 5.79 | (1.038) | 0.611", "2.11 | 7.01 | (1.816) | 1.412", "2.48 | 8.27 | (2.990) | 2.614"]}, "host_crystal": {"primitive_cell_Å": ["5.1136 0.0000 -0.0068", "0.0000 5.1816 0.0000", "-0.8647 0.0000 5.2237"], "supercell_matrix": [[-1, 2, -1], [1, 2, 1], [2, -1, -1]], "nearest_image_Å": 12.4, "means_over_directions_in_r²SCAN": {"optical_permittivity": 4.55, "static_permittivity": 17.6, "mean_longitudinal_optical_phonon_meV": 83}, "masses_of_one_band_and_valley_in_HSE06": {"electron": {"density_of_states": 1.6, "harmonic_mean": 1.3}, "hole": {"density_of_states": 3.1, "harmonic_mean": 2.7}}}, "notes_on_the_results": {"notes_with_values_in_HSE06_unless_they_name_another_method": ["This Lu_Hf–Y_Hf(-1) lies 0.09 eV above the lowest that was found at that charge, and so is metastable. The level between the two charges' lowest states is at 0.85 eV from the valence band's edge.", "Lu_Hf–Y_Hf(-1) is never the lowest charge (a negative U), by at least 0.28 eV: 0 and -2 are equal at 1.13 eV from the valence band's edge.", "In the search for starts this pair at -2 lay above its separated parts at every Fermi level, so there it isn't bound, and would last only while they can't move.", "In r²SCAN the carrier's orbital reaches across much of the cell, so its values may depend on the cell's size."]}, "run_times": ["HSE06 relaxation and search for lower electronic states in our DFT code, 4 runs (144 atoms): 33 to 60 s each on one H100.", "HSE06 in our DFT code: both charges' relaxations, the points of both curves, and the searches for lower electronic states (144 atoms): 281 s on one H100.", "HSE06 relaxation of the perfect supercell, and band edges in the primitive cell, in our DFT code (144 atoms): 19 s on one H200.", "HSE06 electron–phonon couplings with the band edges in our DFT code (144 atoms): 191 s on one H100.", "DD-r²SCAN in our DFT code: both charges' relaxations, the points of both curves, and the searches for lower electronic states (144 atoms): 361 s on one H100.", "DD-r²SCAN relaxation of the perfect supercell, and band edges in the primitive cell, in our DFT code (144 atoms): 17 s on one H200.", "HISS in our DFT code: both charges' relaxations, the points of both curves, and the searches for lower electronic states (144 atoms): 515 s on one H100.", "HISS relaxation of the perfect supercell, and band edges in the primitive cell, in our DFT code (144 atoms): 49 s on one H200.", "r²SCAN in our DFT code: both charges' relaxations, the points of both curves, and the searches for lower electronic states (144 atoms): 1,018 s on 32 vCPUs (Intel Xeon 6975P-C).", "r²SCAN relaxation of the perfect supercell, and band edges in the primitive cell, in our DFT code (144 atoms): 20 s on 32 vCPUs (AMD EPYC)."]}